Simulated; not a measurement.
{"step": "HCOOH* + Br* → HCOO* + HBr*", "face": "Mo(321)", "about": "Part of a network of reactions for the thermal atomic layer deposition of Mo on itself. The slab was cut from the crystal at rev-vdW-DF2's lattice (a = 3.149 Å), and is 8.2 Å thick, with its lowest 45% of atoms held. It has narrow (110) terraces, between close-packed steps. In rev-vdW-DF2's tests of this slab with Cl, CO and an adatom, a finer k-mesh than the energies' moved an energy of adsorption by up to 0.02 eV (0.9%), a wider cell (where the site was the same) by 0.010 eV (0.5%), and more held layers by 0.007 eV (0.4%), where the percentages are of those energies' mean size.", "method": "Plane-wave PAW DFT in our DFT code. rev-vdW-DF2 made the structures and vibrations, from starts that learned potentials proposed, and r²SCAN+rVV10, optB88-vdW and RPBE are single points on those structures. optB88-vdW is close kin to rev-vdW-DF2, so their agreement shows little, and RPBE has no dispersion, so it binds large fragments too weakly. A star marks what is adsorbed. Each fragment is alone in its cell on a clean face, where a film that grows is crowded and rough. Energies are electronic, with no zero-point energy unless they say so. The slab is Mo66, with its lowest 30 atoms held, in a cell of 1.11 nm² by 25 Å, with a dipole correction. Its k-mesh is 2×2 shifted for structures and 3×3 for energies, which are extrapolated from a Gaussian smearing of 0.2 eV. Each energy had a search for lower electronic states. rev-vdW-DF2's also tested for a magnet, and the other methods have spin only where it found one. Wavenumbers are with the slab held still, so by the reduced mass the stretch of a bond to one of its atoms is too low, by up to about half where that atom is much the lighter. Reactants and products are each at their lowest found, and apart, from runs that aren't among those timed here. Atoms count as bonded within 1.22 times the sum of their covalent radii plus 0.1 Å, and hollows of different stacking aren't told apart.", "search": "The learned potential PET-MAD began 18 scans and 40 guesses with the bonds half made, and refined the lowest, which it also tried at 24 other places. Another learned potential climbed from 32 copies of the lowest tops. DFT tried 5 of the lowest paths, and a lower one may exist. Moves between sites and conformers are taken to be faster than the step. One calculator jumped between all these structures, which is the likely cause of any warning on its trajectory's energy.", "known_errors": ["Against 15 barriers of small molecules on Ru, Rh, Ir and NiAl, derived from measurements (three are those of functionals that match molecular beams, one of them RPBE), the mean absolute error was 0.41 eV (46% of the mean size) in rev-vdW-DF2, 0.50 (55%) in r²SCAN+rVV10, 0.35 (39%) in optB88-vdW and 0.16 (18%) in RPBE. On average rev-vdW-DF2 put the 7 from the gas 0.56 eV (77%) too low, the 5 splittings on the surface 0.29 eV (31%) too low and the 3 recombinations 0.28 eV (22%) too high. In rev-vdW-DF2, 29 differences between them of over 0.2 eV (0.87 on average) were 58% off, and 86% had the right sign. So rev-vdW-DF2 missed our pass mark (0.2 eV and 25%, with differences under 50% off and 85% right in sign). RPBE met it. Trends between faces are barely tested. No measured case had a halogen, a precursor or a large ligand, or was on Mo or a silicide.", "A random 162 steps were searched again on PET-MAD alone, about three times as hard and from another seed. In rev-vdW-DF2 its top was over 0.1 eV lower (about 14% of a typical barrier) in 24, and that much higher in 11. Only 10 of the lower ones were converged saddles that lead to the products, and those were at most 0.5 eV lower.", "As a test of the program alone, VASP made r²SCAN+rVV10 single points on the same structures for 1099 steps of smaller fragments without spin. Its barriers differed from our DFT code's by a mean 0.004 eV (0.6% of their mean size), and by at most 0.03."], "outcome": "The top is a saddle that was converged on DFT's forces, with a negative curvature along its mode. DFT relaxations from its two sides gave the structures before and after it. Those could stop at 0.05 eV/Å, so either may be a shelf and no true minimum.", "top_above_the_reactants_eV": {"rev-vdW-DF2": 1.47, "r²SCAN+rVV10": 1.65, "optB88-vdW": 1.4, "RPBE": 1.4, "range": "0.25 eV, 17% of their mean size (0.25 eV without RPBE)"}, "reaction_energy_eV": {"rev-vdW-DF2": 1.32, "r²SCAN+rVV10": 1.5, "optB88-vdW": 1.28, "RPBE": 1.29, "range": "0.22 eV, 16% of their mean size (0.22 eV without RPBE)", "signs": "agree"}, "rates": {"about": "By transition-state theory, at kT/h over the highest in free energy of the top and the two sides, with no tunnelling, diffusion or count of equivalent paths. Where two fragments meet, a constant is per site, and is to be multiplied by both coverages. The adsorbate's atoms vibrate harmonically on a rigid slab, with imaginary modes and those under 50 cm⁻¹ raised to that, which understates the entropy of what is loosely bound.", "°C": [200, 300, 400], "forward": {"rev-vdW-DF2_zero_point_change_to_the_top_eV": -0.11, "rev-vdW-DF2_prefactor_over_the_top_at_300_°C_per_s": "4.7e+13", "log10_rate_constant_per_s": {"rev-vdW-DF2": [-0.9, 1.7, 3.5], "r²SCAN+rVV10": [-2.8, 0.1, 2.2], "optB88-vdW": [-0.2, 2.3, 4.1], "RPBE": [-0.2, 2.3, 4.0], "range": [2.6, 2.2, 1.9], "range_without_RPBE": [2.6, 2.2, 1.9]}}, "backward": {"rev-vdW-DF2_zero_point_change_to_the_top_eV": 0.0, "rev-vdW-DF2_prefactor_over_the_top_at_300_°C_per_s": "7.8e+12", "log10_rate_constant_per_s": {"rev-vdW-DF2": [11.3, 11.6, 11.8], "r²SCAN+rVV10": [11.3, 11.6, 11.8], "optB88-vdW": [11.6, 11.9, 12.0], "RPBE": [11.7, 11.9, 12.1], "range": [0.4, 0.3, 0.3], "range_without_RPBE": [0.3, 0.3, 0.2]}}}, "in_rev-vdW-DF2": {"apart": {"HCOOH*": "O to 1 Mo (×2); C to 2 Mo", "Br*": "Br to 2 Mo", "HBr*": "Br to 2 Mo", "HCOO*": "O to 1 Mo (×2)"}, "along_the_path": {"before": {"eV_against_the_top_on_the_structures_mesh": -0.51, "parting_O4–H5_Å": 1.03, "forming_H5–Br6_Å": 2.12, "bonded": "O to 1 Mo (×2); Br to 1 Mo"}, "top": {"eV_against_the_top_on_the_structures_mesh": 0.0, "parting_O4–H5_Å": 4.14, "forming_H5–Br6_Å": 1.45, "bonded": "O to 1 Mo (×2); Br to 1 Mo"}, "after": {"eV_against_the_top_on_the_structures_mesh": -0.06, "parting_O4–H5_Å": 4.37, "forming_H5–Br6_Å": 1.45, "bonded": "O to 1 Mo (×2); Br to 1 Mo"}}, "at_the_top": {"bonds_to_the_slab_Å": {"O1–Mo(s)": [2.1], "O4–Mo(s)": [2.1], "Br6–Mo(s)": [2.76]}, "own_bonds_Å": {"O1–C2": 1.27, "C2–H3": 1.1, "C2–O4": 1.27, "H5–Br6": 1.45}, "bader_charge_e": -0.7, "bader_charges_e": {"O1": -1.18, "C2": 1.58, "H3": 0.07, "O4": -1.19, "H5": 0.12, "Br6": -0.11}, "work_function_eV": {"clean": 4.45, "with_it": 3.77}, "d_band_centre_of_the_bonded_atoms_when_clean_eV": -0.15, "largest_move_of_a_slab_atom_Å": 0.12, "wavenumbers_cm-1": "111i 25 53 66 89 123 137 268 320 331 383 724 959 1304 1325 1488 2310 2969", "structure_Å": "O1 0.00 0.00 2.17; C2 0.88 -0.71 2.75; H3 0.99 -0.60 3.84; O4 1.64 -1.54 2.16; H5 4.81 -3.92 3.36; Br6 4.57 -2.78 2.49; Mo(s) -0.25 -0.03 0.09; Mo(s) 1.78 -1.97 0.11; Mo(s) 3.82 -3.84 0.06"}}, "run_times": ["a search for a fragment's poses with the learned potential PET-MAD (71 atoms): 361 s on 16 vCPUs (Intel Xeon).", "a search for a step's saddles with the learned potential PET-MAD (72 atoms): 1,539 s on 16 vCPUs (Intel Xeon).", "rev-vdW-DF2 search for a saddle and its ends in our DFT code, with the learned potential PET-MAD choosing the steps, 2 runs (72 atoms): 741 to 2,288 s each on 16 vCPUs (AMD EPYC).", "rev-vdW-DF2 relaxation of a slab in our DFT code (66 atoms): 29 s on 16 vCPUs (AMD EPYC).", "rev-vdW-DF2 single point on a slab in our DFT code, with a search for lower electronic states, 3 runs (66 to 72 atoms): 16 to 307 s each on 16 vCPUs (AMD EPYC).", "r²SCAN+rVV10 single point on a slab in our DFT code, with a search for lower electronic states, 2 runs (66 to 72 atoms): 117 to 174 s each on 16 vCPUs (AMD EPYC).", "optB88-vdW single point on a slab in our DFT code, with a search for lower electronic states, 2 runs (66 to 72 atoms): 36 to 79 s each on 16 vCPUs (AMD EPYC, Intel Xeon).", "RPBE single point on a slab in our DFT code, with a search for lower electronic states, 2 runs (66 to 72 atoms): 34 to 47 s each on 16 vCPUs (AMD EPYC).", "searches for saddles and their ends with a learned potential, and not DFT (72 atoms): 14 s on one shared H100.", "rev-vdW-DF2 force constants of an adsorbate by finite differences in our DFT code (72 atoms): 536 s on 16 vCPUs (AMD EPYC)."]}